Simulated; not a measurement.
{"formula": "YPbSn", "space_group": "Cmcm", "property": "optical response and colour of a metal", "method": {"name": "r²SCAN", "program": "dft", "known_error": "In our tests on 21 metals, its reflectance near 633 nm missed the measured one by 4 percentage points in the median, but by 19 to 28 in copper, TiN and AuAl₂, and in an earlier test by 38 in VN."}, "notes": ["The spectrum is that of independent particles, without local fields or spin–orbit coupling. The free electrons' damping isn't calculated, but taken as 0.1 eV. The transitions between bands are smeared by 0.1 eV, and their lifetimes, which would smooth peaks and dips, are left out.", "A reflectance is a flat surface's at normal incidence, and the colour is that of its mirror reflection in daylight. They and ε are means over polarisations. The film is free-standing and has that mean ε, and the sunlight is AM1.5G. The sphere is far smaller than the wavelength, and a value for a range is a mean over photon energy.", "The lowest plasmon is taken as the first energy at which ε₁ rises through zero with an ε₂ under 2, or under 5 if that zero is sharp. The strongest peak of energy loss can lie far higher. Over 8 eV ε₁ often grazes zero, so the plasmon can be many eV wide, and another zero could have counted. Its energy hasn't been tested against measurement."], "caution": "The crystal's structure or ground state is in some doubt; see the notes after the results.", "values": {"unscreened_plasma_energy_of_free_electrons_eV": 5.41, "least_unscreened_plasma_energy_over_polarisations_eV": 4.57, "polarisation_of_plasmon_and_onset": "along c", "lowest_plasmon_eV": 13.52, "interband_onset_eV": null, "reflectance_percent": {"450 nm": 56, "550 nm": 57, "633 nm": 63, "650 nm": 63}, "permittivity_at_633_nm": {"ε1": -7.9, "ε2": 19}, "interband_ε2": {"0.5 eV": 86, "0.75 eV": 49, "1 eV": 33, "1.25 eV": 23, "1.5 eV": 22, "2 eV": 18, "3 eV": 12, "5 eV": 6.6}, "plasmonic_quality_−ε1/ε2_at_633_nm": 0.41, "colour_CIELAB": {"L*": 81, "a*": 3, "b*": 3, "C*": 4}, "sunlight_absorbed_by_an_opaque_piece_percent": 34, "daylight_through_a_10_nm_film_percent": 26, "width_of_hyperbolic_range_eV": 0.0, "absorption_of_a_small_sphere_in_water_um2_per_um3": {"400 to 700 nm": 17, "700 to 1350 nm": 4.7}, "mean_interband_ε2_from_800_to_2500_nm": 39}, "structure": {"cell": {"a": 4.505, "b": 16.71, "c": 4.393}, "sites": [["Y", "4c", 0, 0.0957, 0.25], ["Pb", "4c", 0, 0.747, 0.25], ["Sn", "4c", 0, 0.4385, 0.25]], "relaxed_in": "r²SCAN", "starting_structure": "a calculated one from the Alexandria database"}, "ground_state": {"method": "r²SCAN", "program": "dft", "energy_above_hull_meV_per_atom": 0, "magnetic_order": "none"}, "notes_on_the_results": {"notes": ["The free electrons' plasma energy is 5.41 eV (5.3 along a, 4.6 along b and 6.2 along c). The plasmon is given for light polarised along c, where the crystal conducts best. With the transitions between bands, the lowest plasmon lies at 13.52 eV, where that polarisation's ε₁ rises through zero and ε₂, with the free electrons' part, is 0.25.", "For light polarised along c, the ε₂ of the transitions between bands is already over 1 at 0.3 eV, the lowest energy that is looked at, so no onset is given. A clear window, in which it stays under 1 just above the plasmon, is looked for only where the plasmon lies under 5 eV.", "At 633 nm, depending on the polarisation, it reflects 62% along a, 62% along b and 64% along c, a contrast of 2 points.", "The absorption of a small sphere of it in water has no strong, clear peak between 0.5 and 5 eV, but rises to 80 μm² per μm³ by 5 eV. The sphere's plasmon needs ε₁ near −3.5 and a small ε₂.", "From 3.14 eV to 3.20 eV, ε₁ is negative for one polarisation and positive for another. But to count as hyperbolic it has to be larger in size than ε₂ in both, and no such range is 0.05 eV wide. Within that stretch it comes nearest at 3.16 eV, where ε is 0.08 + 12i along a, −2.7 + 13i along b and −5.5 + 13i along c.", "The remaining notes are on the crystal's structure and ground state.", "Learned potentials relaxed some other structures of this formula and put them higher, and DFT didn't calculate them, so one may still be lower."]}, "run_times": {"this_property": ["r²SCAN single point with independent-particle optics (6 atoms, 384 k-points, 192-point k-mesh for the optics, 96 bands, k·p interpolation between the k-points): 71 s on 4 vCPUs (Intel Xeon)."]}}